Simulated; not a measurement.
{"formula": "SrWMnP2", "space_group": "I-4m2", "property": "electric field gradients and quadrupole couplings", "method": {"name": "r²SCAN", "program": "dft", "known_error": "In our tests on 74 crystals, none a known magnet or with a U, 83 quadrupole couplings lay typically 10% from the measured ones, but small ones can be far off, and in four salts with nearly degenerate d orbitals Fe's Mössbauer splittings were mostly 1.6 to 3 times too large."}, "notes": ["The gradients are for atoms at rest. Vzz is the tensor's principal value of largest size. A coupling is the size of eQVzz/h, for the isotope's tabulated quadrupole moment Q (Stone, IAEA, INDC(NDS)-0833, 2021).", "Spin–orbit coupling is left out, which can move the gradients at and beside W. In our tests it moved some heavy elements' by next to nothing, and Bi's in Bi₂Se₃ by over half.", "We haven't compared a gradient at W with measurement, so the known error doesn't cover it.", "The gradients are those of the magnetic state, whose order, uneven filling of the orbitals or slight distortion can give a site a gradient or an asymmetry that the structure's symmetry forbids. Where it makes a site's atoms differ, the largest is given. An NQR line leaves out the hyperfine field of that order, which would split it.", "The remaining notes are on the crystal's structure and ground state.", "r²SCAN can give a metal moments that are too large, or that the real one lacks, and can choose the wrong order."], "caution": "Some of these results are doubtful; see the notes after them.", "structure": {"cell": {"a": 3.915, "c": 12.518}, "sites": [["Sr", "2a", 0, 0, 0], ["W", "2c", 0, 0.5, 0.25], ["Mn", "2d", 0, 0.5, 0.75], ["P", "4e", 0, 0, 0.3614]], "relaxed_in": "r²SCAN", "starting_structure": "a calculated one from the Alexandria database"}, "values": {"sites": {"Sr": {"Vzz_1e21_V_per_m2": -4.33, "asymmetry": 0.0, "isotope": "87Sr", "quadrupole_coupling_size_MHz": 31.9, "highest_NQR_line_MHz": 5.32}, "W": {"Vzz_1e21_V_per_m2": 9.71, "asymmetry": 0.0}, "Mn": {"Vzz_1e21_V_per_m2": 6.03, "asymmetry": 0.0, "Vzz_axis": "along c", "isotope": "55Mn", "quadrupole_coupling_size_MHz": 48.1, "highest_NQR_line_MHz": 14.4}, "P": {"Vzz_1e21_V_per_m2": 1.54, "asymmetry": 0.32}}}, "ground_state": {"method": "r²SCAN", "program": "dft", "energy_above_hull_meV_per_atom": 119, "magnetic_order": "ferromagnetic"}, "notes_on_the_results": {"notes": ["By Löwdin's projections, Mn's d orbitals hold 5.75 electrons, and dxy + dx²−y² − (dxz + dyz)/2 − dz² is +0.10, with z along the axis of Vzz. These counts move charge from anions to cations, so they compare only between sites with like neighbours, and to about 0.03 electron. A positive imbalance makes Vzz more positive, but uneven p orbitals, which aren't counted, often outweigh it.", "At Sr, W and P, a coarser mesh of k-points may change the gradient by up to a quarter, or by 0.04 × 10²¹ V/m² where it is small."]}, "run_times": {"this_property": ["r²SCAN single point with electric field gradients (5 atoms, 3,969 k-points, spin-polarised): 31 s on 16 vCPUs (AMD EPYC).", "r²SCAN single point with electric field gradients (5 atoms, 1,944 k-points, spin-polarised): 62 s on 4 vCPUs (AMD EPYC).", "r²SCAN single point (5 atoms, 1,024 k-points, spin-polarised): 50 s on 4 vCPUs (AMD EPYC).", "Together these used 16 vCPU-minutes."]}}